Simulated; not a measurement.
{"material": "amorphous SiO₂/largely crystalline HfO₂ with an oxide layer of 75% Ti and 25% Tc", "family": "dipole layers between amorphous silica and largely crystalline hafnia", "design": {"dopant": "Tc", "codopant": "Ti", "share": 75}, "added_cations_1e14_per_cm2": {"Tc": 1.81, "Ti": 5.44}, "method": "Learned potentials made this structure. NEP89 quenched the two films, and PET-MAD relaxed them, and then, with every mass set to 25 u, melted the middle of the stack at 5000 K, held it at 3200 K for 4.5 ps, cooled it to 1400 K in 9 ps and then to 100 K, and relaxed it. r²SCAN at 500 eV (PAW, Γ point, dipole correction) then relaxed it for up to 12 steps, towards 0.12 eV/Å. Atoms tagged 0 stayed where the potentials put them, and those tagged 2 moved as one body. The undoped stacks' and crystalline oxides' values were calculated beforehand in the DFT code, with the same PAW files. A threshold shift is the vacuum step of a blank, which is the same stack with a layer of HfO₂, less this stack's. In trials with Tc alone, no chain of bonds joined the silica to the hafnia in 8 of 11 cells. The shift of such a cell is that of two separate faces with the oxide between them, and not of a bonded gate stack.", "check_against_measurements": "This method missed its check: for six elements, differences between mean shifts were 0.32 V off, where 0.25 was allowed and predicting no change gives 0.44. That supports a large change's direction, and not its size. The other quantities are unchecked. No measured shift was compared for Tc. Measured with Ti alone, in other stacks: about +0.25 V for 1 nm of its oxide (Maeng et al., Applied Physics Letters 96, 082905, 2010).", "limits": "There is no silicon channel, gate metal or fixed charge, and the layer was put at the interface by hand. The potentials have no explicit long-range electrostatics. PET-MAD's energies favour large dipoles more than r²SCAN's do, so it probably exaggerates differences between layers. The slab's free faces can set its gap. The melt's height is fixed by an assumed volume for each oxide, which the added thickness mostly repeats.", "note": "This is one small glass. Its step scatters from glass to glass by 0.6 to 1.2 V, depending on the layer, so only the mean of many is a prediction. A state's shares are as the DFT code divides it among the atoms, and another division would give other shares.", "zero_of_the_shifts": "The blank only adds HfO₂ to HfO₂, which should shift nothing, yet its vacuum step lies 0.26 ± 0.05 V from that of the stack with no layer, for an unknown cause. So the zero of these shifts is unsure by about that much, and those from the blank were mostly more negative than the measured ones.", "threshold_shift_of_all_cells_V": {"mean": -0.349, "standard_error": 0.079, "cells": 114, "mean_from_the_stack_with_no_layer": -0.101}, "r2SCAN": {"vacuum_step_hafnia_less_silica_eV": -1.64, "slab_gap_eV": 1.269, "highest_filled_state_shares": {"Si": 0.01, "O": 0.93, "Hf": 0.03, "Ti": 0.02, "Tc": 0.0}, "lowest_empty_state_shares": {"Si": 0.0, "O": 0.49, "Hf": 0.03, "Ti": 0.0, "Tc": 0.48}, "threshold_shift_V": 0.113, "largest_force_left_eV_per_angstrom": 0.096, "dopants": {"Tc": {"effective_coordination_number": 3.83, "oxygen_bond_angstrom": 1.71, "share_of_its_oxygens_on_Si": 0.25, "share_of_its_oxygens_on_Hf": 0.25}, "Ti": {"effective_coordination_number": 4.33, "oxygen_bond_angstrom": 1.86, "share_of_its_oxygens_on_Si": 0.32, "share_of_its_oxygens_on_Hf": 0.68}}, "Si_O_Si_bridges": 42, "oxygens_on_one_Si": 13, "O_O_bonds": 0}, "structure_from_the_learned_potentials": {"cell_angstrom": [10.5, 10.5, 30.0], "elements": "Si Si O O Si O Si O Si Si O O O O O O Si O O Si O O Si O O O O O Si O O O O Si O O Si Si O O Si O Si Si O O Si Si O O O O O O Si O O O O O O O Si O O Si O Si Si O O Si O O O Hf Hf O Hf Hf O Hf Hf O O O O O O Hf O O O O O O O O O Hf Hf O O O Hf Hf O O O Hf O O O O Hf O Hf O O Hf Hf O Hf Hf Hf Hf O O O O O Hf O Hf O O O O O Hf O O O Hf O O O Ti O Tc Ti O Ti O Ti O O Ti Ti O O Tc O O O O O O O O O", "tags": "101011110001111000100001101100000001100111100011101010011100011000010001112212221112122122111221222121121112122221211122121121211122221121211122111111111111111111111111111", "positions_angstrom": [[10.0, 5.008, 10.899], [3.743, 7.962, 6.336], [10.178, 8.647, 13.504], [6.683, 7.696, 8.231], [0.026, 3.054, 15.655], [1.306, 7.9, 9.632], [6.275, 9.415, 12.032], [2.701, 5.606, 9.4], [7.82, 4.75, 7.389], [2.595, 2.684, 7.665], [5.491, 1.182, 6.502], [0.493, 2.266, 21.097], [8.446, 9.7, 20.137], [6.295, 0.491, 12.483], [5.994, 9.633, 10.43], [7.615, 5.301, 8.907], [2.109, 6.927, 8.645], [10.08, 1.79, 8.502], [2.556, 8.79, 13.77], [6.416, 6.373, 9.115], [4.412, 10.348, 8.464], [3.906, 3.559, 7.984], [4.159, 0.345, 6.928], [7.654, 8.8, 12.494], [6.006, 6.671, 10.654], [9.396, 4.462, 7.226], [7.932, 3.716, 14.259], [4.433, 1.214, 10.851], [6.806, 7.455, 6.619], [1.114, 6.364, 7.513], [6.284, 1.548, 8.999], [2.072, 2.208, 9.102], [2.573, 7.153, 5.484], [4.028, 4.717, 9.105], [5.128, 5.672, 8.452], [9.787, 6.287, 9.945], [10.172, 7.822, 9.674], [6.64, 1.864, 7.433], [7.368, 5.939, 6.364], [0.144, 3.96, 9.831], [0.011, 1.715, 12.818], [3.806, 6.139, 12.253], [9.149, 8.203, 12.362], [9.496, 8.738, 6.691], [3.752, 9.564, 6.036], [1.523, 3.654, 6.992], [4.842, 1.35, 12.425], [0.545, 2.403, 9.706], [4.665, 4.377, 10.594], [0.493, 5.216, 5.296], [2.329, 5.878, 17.608], [6.892, 3.44, 7.156], [8.952, 1.355, 12.747], [9.544, 8.254, 8.252], [1.056, 6.641, 5.921], [9.665, 8.726, 10.894], [0.975, 0.546, 13.387], [0.518, 1.902, 11.256], [3.296, 7.754, 7.9], [2.926, 1.389, 6.775], [8.011, 1.134, 7.036], [9.025, 6.615, 12.41], [5.242, 5.56, 11.59], [10.473, 7.84, 5.739], [5.292, 7.533, 6.003], [9.605, 1.288, 7.008], [10.063, 10.273, 6.626], [5.296, 0.43, 9.696], [0.107, 3.94, 6.288], [7.954, 8.522, 6.149], [10.096, 2.412, 5.899], [4.005, 9.483, 13.954], [2.764, 1.161, 20.107], [10.435, 3.396, 18.686], [1.89, 4.054, 22.887], [8.61, 0.553, 24.269], [7.12, 5.432, 19.256], [4.608, 7.559, 22.694], [3.363, 0.555, 24.278], [6.024, 2.304, 23.168], [10.332, 7.918, 19.126], [1.751, 2.125, 18.426], [8.566, 2.729, 18.27], [9.861, 4.057, 22.683], [5.924, 9.452, 21.124], [9.86, 0.556, 22.687], [4.659, 2.308, 24.645], [3.372, 8.987, 20.768], [4.609, 0.559, 22.691], [0.777, 5.805, 23.169], [9.243, 2.16, 16.356], [1.916, 9.631, 16.138], [3.205, 1.168, 17.499], [9.858, 7.556, 22.684], [1.889, 7.557, 22.889], [1.318, 2.659, 16.506], [9.907, 2.308, 24.643], [7.467, 9.306, 24.693], [7.467, 5.801, 24.698], [3.631, 9.818, 17.287], [6.024, 9.305, 23.171], [3.291, 6.423, 20.442], [10.06, 10.21, 15.722], [2.216, 2.305, 24.704], [10.492, 4.165, 20.532], [6.818, 0.483, 19.817], [8.448, 1.806, 20.117], [2.218, 9.306, 24.703], [5.747, 5.706, 20.973], [3.362, 7.555, 24.28], [7.139, 0.555, 22.877], [4.609, 4.062, 22.693], [1.889, 0.555, 22.89], [0.714, 9.404, 21.099], [0.776, 2.305, 23.172], [5.634, 1.794, 20.814], [7.338, 1.971, 13.674], [10.088, 4.578, 16.014], [9.908, 9.301, 24.643], [8.613, 7.552, 24.27], [3.869, 4.564, 20.636], [7.466, 2.303, 24.692], [5.003, 7.738, 20.52], [1.629, 7.844, 20.253], [0.775, 9.304, 23.172], [10.042, 0.502, 20.533], [7.139, 4.055, 22.878], [8.594, 4.657, 20.208], [3.866, 0.541, 13.414], [2.38, 3.741, 19.703], [7.136, 7.553, 22.885], [3.362, 4.055, 24.28], [9.908, 5.802, 24.64], [8.612, 4.052, 24.268], [0.801, 5.923, 21.006], [7.13, 3.958, 17.964], [4.659, 5.806, 24.655], [8.626, 9.172, 17.474], [2.216, 5.806, 24.7], [0.41, 9.109, 17.361], [2.017, 5.688, 14.401], [4.499, 7.61, 18.147], [4.661, 9.308, 24.649], [6.022, 5.803, 23.176], [8.927, 4.281, 11.827], [5.485, 2.676, 13.027], [7.493, 0.992, 17.916], [0.972, 9.569, 14.362], [0.18, 2.868, 14.021], [3.997, 6.014, 17.567], [8.463, 0.335, 16.357], [4.546, 5.782, 16.012], [9.305, 6.191, 16.26], [0.072, 7.46, 16.304], [4.099, 0.289, 20.682], [5.002, 10.297, 18.977], [5.059, 8.767, 12.891], [8.003, 5.265, 13.314], [8.529, 8.179, 18.943], [0.316, 0.573, 18.636], [7.273, 0.597, 15.106], [2.349, 5.227, 12.841], [2.157, 8.725, 18.471], [2.743, 3.612, 12.851], [8.203, 6.318, 14.883], [4.503, 9.469, 15.506], [0.902, 5.444, 11.841], [4.803, 4.881, 18.738], [6.823, 7.508, 19.524], [8.397, 6.404, 17.943], [6.241, 5.304, 12.784]]}, "structure_after_r2SCAN": {"cell_angstrom": [10.5, 10.5, 30.0], "elements": "Si Si O O Si O Si O Si Si O O O O O O Si O O Si O O Si O O O O O Si O O O O Si O O Si Si O O Si O Si Si O O Si Si O O O O O O Si O O O O O O O Si O O Si O Si Si O O Si O O O Hf Hf O Hf Hf O Hf Hf O O O O O O Hf O O O O O O O O O Hf Hf O O O Hf Hf O O O Hf O O O O Hf O Hf O O Hf Hf O Hf Hf Hf Hf O O O O O Hf O Hf O O O O O Hf O O O Hf O O O Ti O Tc Ti O Ti O Ti O O Ti Ti O O Tc O O O O O O O O O", "tags": "101011110001111000100001101100000001100111100011101010011100011000010001112212221112122122111221222121121112122221211122121121211122221121211122111111111111111111111111111", "positions_angstrom": [[9.916, 5.059, 10.974], [3.743, 7.962, 6.336], [10.132, 8.266, 13.427], [6.683, 7.696, 8.231], [0.12, 2.782, 15.473], [1.33, 7.932, 9.62], [6.283, 9.201, 11.909], [2.711, 5.615, 9.414], [7.82, 4.75, 7.389], [2.595, 2.684, 7.665], [5.491, 1.182, 6.502], [0.647, 1.95, 20.816], [8.576, 9.391, 19.907], [6.264, 0.233, 12.5], [6.09, 9.572, 10.327], [7.615, 5.301, 8.907], [2.109, 6.927, 8.645], [10.08, 1.79, 8.502], [2.548, 8.437, 13.568], [6.416, 6.373, 9.115], [4.412, 10.348, 8.464], [3.906, 3.559, 7.984], [4.159, 0.345, 6.928], [7.609, 8.495, 12.422], [6.01, 6.629, 10.669], [9.396, 4.462, 7.226], [7.899, 3.485, 14.243], [4.462, 1.084, 10.855], [6.806, 7.455, 6.619], [1.114, 6.364, 7.513], [6.284, 1.548, 8.999], [2.072, 2.208, 9.102], [2.573, 7.153, 5.484], [4.028, 4.717, 9.105], [5.128, 5.672, 8.452], [9.922, 6.205, 9.807], [10.206, 7.771, 9.624], [6.64, 1.864, 7.433], [7.368, 5.939, 6.364], [0.158, 3.93, 9.977], [-0.015, 1.431, 12.671], [3.823, 6.033, 12.265], [9.116, 7.948, 12.244], [9.496, 8.738, 6.691], [3.752, 9.564, 6.036], [1.523, 3.654, 6.992], [4.815, 1.112, 12.438], [0.54, 2.398, 9.699], [4.68, 4.32, 10.564], [0.493, 5.216, 5.296], [2.492, 5.551, 17.246], [6.892, 3.44, 7.156], [8.911, 1.108, 12.654], [9.544, 8.254, 8.252], [1.056, 6.641, 5.921], [9.628, 8.618, 10.855], [0.913, 0.196, 13.169], [0.489, 1.689, 11.153], [3.296, 7.754, 7.9], [2.926, 1.389, 6.775], [8.011, 1.134, 7.036], [9.039, 6.331, 12.076], [5.254, 5.481, 11.569], [10.473, 7.84, 5.739], [5.292, 7.533, 6.003], [9.605, 1.288, 7.008], [10.063, 10.273, 6.626], [5.34, 0.384, 9.67], [0.107, 3.94, 6.288], [7.954, 8.522, 6.149], [10.096, 2.412, 5.899], [3.984, 9.156, 13.766], [2.866, 0.831, 19.833], [10.577, 3.063, 18.425], [2.01, 3.743, 22.604], [8.73, 0.242, 23.986], [7.257, 5.13, 18.964], [4.729, 7.248, 22.41], [3.483, 0.244, 23.995], [6.144, 1.994, 22.885], [10.454, 7.619, 18.884], [1.882, 1.817, 18.149], [8.662, 2.483, 18.107], [9.981, 3.746, 22.399], [6.047, 9.139, 20.848], [9.98, 0.245, 22.403], [4.779, 1.997, 24.362], [3.503, 8.666, 20.496], [4.729, 0.248, 22.407], [0.897, 5.494, 22.885], [9.341, 1.913, 16.188], [1.997, 9.392, 15.908], [3.35, 0.889, 17.225], [9.978, 7.245, 22.4], [2.01, 7.246, 22.605], [1.442, 2.374, 16.26], [10.028, 1.997, 24.36], [7.588, 8.995, 24.409], [7.587, 5.49, 24.414], [3.725, 9.529, 17.046], [6.144, 8.994, 22.887], [3.424, 6.104, 20.134], [10.144, 9.952, 15.537], [2.337, 1.994, 24.421], [10.644, 3.838, 20.258], [6.942, 0.188, 19.616], [8.575, 1.491, 19.929], [2.338, 8.995, 24.42], [5.88, 5.379, 20.676], [3.482, 7.244, 23.997], [7.259, 0.244, 22.594], [4.729, 3.752, 22.41], [2.009, 0.244, 22.607], [0.852, 9.1, 20.823], [0.897, 1.994, 22.889], [5.75, 1.518, 20.565], [7.326, 1.736, 13.62], [10.22, 4.328, 15.782], [10.029, 8.99, 24.36], [8.733, 7.241, 23.986], [4.001, 4.256, 20.361], [7.586, 1.992, 24.408], [5.126, 7.429, 20.254], [1.748, 7.526, 19.992], [0.896, 8.993, 22.888], [10.174, 0.192, 20.276], [7.26, 3.744, 22.595], [8.716, 4.233, 19.843], [3.808, 0.245, 13.34], [2.529, 3.428, 19.425], [7.256, 7.242, 22.602], [3.482, 3.744, 23.996], [10.028, 5.492, 24.357], [8.732, 3.742, 23.984], [0.926, 5.608, 20.716], [7.212, 3.676, 17.676], [4.779, 5.495, 24.371], [8.73, 8.894, 17.26], [2.336, 5.495, 24.416], [0.526, 8.847, 17.153], [2.105, 5.415, 14.424], [4.635, 7.297, 17.85], [4.781, 8.997, 24.366], [6.142, 5.492, 22.893], [8.932, 4.053, 11.82], [5.445, 2.422, 13.084], [7.608, 0.735, 17.744], [0.976, 9.244, 14.171], [0.218, 2.568, 13.855], [4.154, 5.707, 17.267], [8.566, 0.087, 16.192], [4.751, 5.465, 15.732], [9.458, 5.947, 16.029], [0.225, 7.204, 16.057], [4.202, -0.031, 20.412], [5.118, 10.009, 18.722], [5.017, 8.516, 12.65], [8.007, 4.964, 13.229], [8.644, 7.891, 18.714], [0.439, 0.255, 18.374], [7.304, 0.346, 15.02], [2.369, 5.102, 12.812], [2.285, 8.412, 18.215], [2.712, 3.484, 12.663], [8.37, 6.149, 14.641], [4.563, 9.069, 15.284], [0.898, 5.445, 11.916], [4.911, 4.552, 18.428], [6.928, 7.212, 19.24], [8.544, 6.112, 17.703], [6.243, 5.107, 12.736]]}, "run_times": ["melt and quench of 2 cells with the learned potential PET-MAD, 64 runs (171 atoms): 2,274 to 5,690 s each on 4 vCPUs (AMD EPYC, Intel Xeon).", "r²SCAN relaxation, 128 runs (171 atoms): 137 to 883 s each on 16 vCPUs (AMD EPYC, Intel Xeon).", "HSE06 single point, 3 runs (171 atoms): 1,009 to 1,162 s each on 16 vCPUs (AMD EPYC)."]}